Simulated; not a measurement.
{"formula": "BPO4", "space_group": "I-4", "property": "point defect", "of": {"defect": "C on O's site"}, "method": {"name": "HSE06 supercell at one k-point, with the atoms held where r²SCAN left them after a search in PBEsol, and corrected for its size", "program": "VASP 6.6.1, with our DFT code for the band gap and the permittivities, and pydefect 0.10.1 for the correction", "known_error": "Only two deep acceptors' levels were checked, which were 0.06 and 0.13 eV deeper than measured."}, "notes": ["Charges from +2 to −2 were calculated, in a supercell of 78 atoms whose images lie 9.7 Å apart. There, at one mean-value k-point, away from Γ, VASP relaxed 17 defect structures with PBEsol, and then, with r²SCAN, the best at each charge that the defect held. A relaxation stops, often at its first step in the second functional, once it is predicted to gain under 4 meV more in the first or 8 meV in the second, and that gain is counted. One that runs out of steps may have up to 50 meV left. The size correction (after Kumagai and Oba) uses a static permittivity of 4.6 to 5.1 by axis.", "Each charge's spin was chosen at a k-point that splits degenerate levels, and in PBEsol unless another came close there, so a higher one may be the true one. Only the nearest neighbours are listed, so longer bonds may be left out.", "The remaining notes are on the crystal's structure and ground state.", "The gap in r²SCAN is typically 20 to 30% too narrow, by our tests."], "caution": "Some of these results are doubtful; see the notes after them.", "values": {"host_band_gap_eV": 9.52, "stable_charges": [2, 1, 0, -1, -2], "transition_levels": [{"charges": "+2/+1", "above_valence_band_eV": 2.13, "below_conduction_band_eV": 7.39}, {"charges": "+1/0", "above_valence_band_eV": 3.07, "below_conduction_band_eV": 6.44}, {"charges": "0/-1", "above_valence_band_eV": 5.45, "below_conduction_band_eV": 4.06}, {"charges": "-1/-2", "above_valence_band_eV": 7.37, "below_conduction_band_eV": 2.15}]}, "structure": {"cell": {"a": 4.351, "c": 6.66}, "sites": [["B", "2a", 0, 0, 0], ["P", "2c", 0, 0.5, 0.25], ["O", "8g", 0.1387, 0.2414, 0.1231]], "relaxed_in": "r²SCAN", "starting_structure": "a measured one from the Crystallography Open Database"}, "ground_state": {"method": "r²SCAN", "program": "our DFT code", "energy_above_hull_meV_per_atom": 0, "magnetic_order": "none"}, "notes_on_the_results": {"notes": ["VASP then ran HSE06 on five of the defect's structures and on the perfect cell, with the atoms held. Those are the states that were stable in r²SCAN or might become so, and the hybrid hasn't tested any other charge. The valence-band top is the perfect cell's highest level, moved by r²SCAN's step from its k-point to the true top, and the gap of 9.5 eV is HSE06's by our DFT code.", "As the Fermi level rises through the gap, the defect's charge goes from +2 to +1, then 0, then −1, then −2. (+2/+1) lies 2.13 eV above the valence-band top and 7.39 eV below the conduction-band bottom. (+1/0) lies 3.07 eV above the valence-band top and 6.44 eV below the conduction-band bottom. (0/−1) lies 5.45 eV above the valence-band top and 4.06 eV below the conduction-band bottom. (−1/−2) lies 7.37 eV above the valence-band top and 2.15 eV below the conduction-band bottom.", "Counting from the valence-band top, the study from r²SCAN's energies, in the same gap, has (+2/+1) at 2.13 eV; (+1/0) at 2.96 eV; (0/−1) at 5.45 eV; (−1/−2) at 7.35 eV.", "At a charge of −2, it has 1 B at 1.47 Å and 1 P at 1.57 Å, where O had 1 B at 1.46 Å and 1 P at 1.53 Å, and lies 0.3 Å off the site. At a charge of −1, with one unpaired electron and 77% of the atoms' spin on one C, it has 1 B at 1.53 Å and 1 P at 1.64 Å, where O had 1 B at 1.46 Å and 1 P at 1.53 Å, and lies 0.3 Å off the site. At a charge of 0, with two unpaired electrons and 81% of the atoms' spin on one C, it has 1 B at 1.57 Å and 1 P at 1.70 Å, where O had 1 B at 1.46 Å and 1 P at 1.53 Å. At a charge of +1, with one unpaired electron and 71% of the atoms' spin on one C, it has 1 O at 1.38 Å and 1 B at 1.54 Å, where O had 1 B at 1.46 Å and 1 P at 1.53 Å (of which 1 P is now 1.79 Å away), and lies 1.2 Å off the site, and 2 O atoms have moved 0.6 to 0.7 Å off their sites. At a charge of +2, it has 1 O at 1.27 Å and 1 B at 1.57 Å, where O had 1 B at 1.46 Å and 1 P at 1.53 Å (of which 1 P is now 1.90 Å away), and lies 1.2 Å off the site, and 2 O atoms have moved 0.7 Å off their sites.", "HSE06 often makes so wide a gap too narrow, by a few tenths of an eV or, in the widest, by over 2 eV, so levels may lie further from one edge or both than is given, and one just inside the true gap may be missed."]}, "run_times": {"this_property": ["Our DFT code, r²SCAN single point (6 atoms, 144 k-points): 3 s on 4 vCPUs (AMD EPYC).", "Our DFT code, HSE06 single point with band energies (6 atoms, 75 k-points, bands at 4 k-points): 16 s on 16 vCPUs (AMD EPYC).", "Our DFT code, r²SCAN single point with band energies (6 atoms, 7×7×7 k-mesh, bands at 4 k-points): 8 s on 4 vCPUs (AMD EPYC).", "Our DFT code, r²SCAN DFPT Γ-point phonons, permittivity and Born charges with their ground state (6 atoms, 144 k-points, further k-points of its own for the field's response): 12 s on 4 vCPUs (AMD EPYC).", "pydefect, finite-size charge corrections, 20 runs: 1 to 3 s each on 4 vCPUs (AMD EPYC), summing to 38 s.", "Its runs, timed or not, include those on the perfect crystal, and the semilocal search for the defect's structures."]}}